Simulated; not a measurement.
{"formula": "Mn3RuIr12", "space_group": "P4/mmm", "property": "Bader charges", "method": {"name": "r²SCAN, with Bader's analysis of the density", "program": "our DFT code", "known_error": "In our tests on over 100 crystals, our DFT code's and VASP's mean charges of an element differed by 0.01 e in the median, and by about 0.3 e at most, in perchlorates, where our DFT code's match a calculation with all the electrons."}, "notes": ["Sites are numbered by element in the order of the structure's list, and are given only where an element's atoms differ by 0.05 e or more.", "A Bader charge is not an oxidation state: in a salt it's usually smaller, and in an alloy it also counts how the atoms share the space.", "Our own script averages the atoms' charges, and gives any maximum of the density on a bond between two like atoms of a non-metal or metalloid to those atoms.", "Electrons between the atoms, as in an electride, count as an atom's unless the density has a maximum there.", "The values leave out spin–orbit coupling.", "The remaining notes are on the crystal's structure and ground state.", "r²SCAN can give a metal moments that are too large, or that the real one lacks, and can choose the wrong order."], "values": {"mean_charges_e": {"Mn": 1.02, "Ru": 0.41, "Ir": -0.29}, "charges_of_unlike_sites_e": {"Ir1": -0.35, "Ir2": -0.12, "Ir3": -0.34, "Ir4": -0.35, "Ir5": -0.23}, "mean_basin_volumes_Å3": {"Mn": 9.0, "Ru": 12.3, "Ir": 15.3}}, "structure": {"cell": {"a": 3.817, "c": 15.336}, "sites": [["Mn", "1a", 0, 0, 0], ["Mn", "2g", 0, 0, 0.2487], ["Ru", "1b", 0, 0, 0.5], ["Ir", "1c", 0.5, 0.5, 0], ["Ir", "1d", 0.5, 0.5, 0.5], ["Ir", "2h", 0.5, 0.5, 0.2501], ["Ir", "4i", 0, 0.5, 0.125], ["Ir", "4i", 0, 0.5, 0.3763]], "relaxed_in": "r²SCAN", "starting_structure": "a calculated one from the Alexandria database"}, "ground_state": {"method": "r²SCAN", "program": "our DFT code", "energy_above_hull_meV_per_atom": 10, "magnetic_order": "antiferromagnetic"}, "run_times": {"this_property": ["Our DFT code, r²SCAN single point with Bader charges (32 atoms, 484 k-points, spin-polarised): 4.5 min on 16 vCPUs (Intel Xeon)."]}}